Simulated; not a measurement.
{"formula": "Ca2LaRh", "space_group": "Cmcm", "property": "orbital make-up of the electronic states", "method": {"name": "r²SCAN, with Löwdin's projections of the states", "program": "our DFT code", "known_error": "In our tests on 61 crystals, our DFT code and VASP agreed within 0.05 eV on a centre and 1 point on a share nine times in ten, but another choice of orbitals often changes a share by 10 to 60% of itself, and typically moves a centre by 0.1 eV, or by 0.3 for an early metal's d and 0.7 for a metal's p."}, "notes": ["Our DFT code projects the states on free atoms' orbitals, made orthogonal by Löwdin's method, and our own script averages over energy, so counts and shares are approximate.", "A shell's centre is the mean energy of the middle 80% of its filled states, over all its element's atoms, and its marks are the means around their 10% and 90% points. Its count includes its share of the bonds, so a formally empty shell has one too.", "Energies are from the Fermi level, and states are counted down to −12 eV, or −17 for La 5d. A shell may have gaps between its marks, so its centre is a mean and needn't be a level. Weight in a distant band can pull a mark far out, and the centre too.", "Densities of states are of both spins, and are converged to about 5%, except beside narrow peaks and in dips. Those at the Fermi level are averaged over about 0.1 eV, so beside a steep edge they take in its tail.", "The rest of the states lies in shells that aren't named, such as most elements' outer s, or in no orbital, as between the atoms. Most metals' empty p shells aren't projected on, so their neighbours' counts and shares take in part of that weight.", "The empty d shell of Ca is projected on for the shares, and not for the counts.", "The d shells of Ca and La are wide enough to take in part of the neighbours' states, so their weight in the filled states and at the Fermi level can be too high.", "The f shell of La is empty in the free atom, so its count is mixed in from other states, and its weight in the filled states and at the Fermi level depends much on the projection."], "structure": {"cell": {"a": 3.955, "b": 13.102, "c": 9.864}, "sites": [["Ca", "8f", 0, 0.1492, 0.0725], ["La", "4c", 0, 0.4102, 0.25], ["Rh", "4c", 0, 0.7742, 0.25]], "relaxed_in": "r²SCAN", "starting_structure": "a calculated one from the Alexandria database"}, "values": {"filled_shells": {"La 5d": {"electrons_per_atom": 2.4, "centre_eV": -1.69, "lower_mark_eV": -3.1, "upper_mark_eV": -0.2}, "La 4f": {"electrons_per_atom": 0.2, "centre_eV": -2.17, "lower_mark_eV": -3.0, "upper_mark_eV": -0.5}, "Rh 4d": {"electrons_per_atom": 8.6, "centre_eV": -2.45, "lower_mark_eV": -3.1, "upper_mark_eV": -1.8}}, "states_at_the_fermi_level_per_eV_per_atom": 0.49, "mean_states_per_eV_per_atom_in_ranges_from_the_fermi_level": {"−1.5 to 0 eV": 0.6, "−0.3 to 0 eV": 0.67, "0 to 0.3 eV": 0.7, "0 to 1.5 eV": 1.09}, "shares_at_the_fermi_level_percent": {"La 5d": 39, "Ca 3d": 30, "Rh 4d": 7, "La 4f": 2, "the rest": 22}, "states_at_the_fermi_level_per_eV_per_atom_of_its_element": {"Ca 3d": 0.3, "La 5d": 0.77, "La 4f": 0.032, "Rh 4d": 0.14}}, "ground_state": {"method": "r²SCAN", "program": "our DFT code", "energy_above_hull_meV_per_atom": 0, "magnetic_order": "none"}, "notes_on_the_results": {"notes": ["Within 1.5 eV of the Fermi level the density of states, per eV and atom and averaged over about 0.1 eV, is highest (1.50) at +1.10 eV. Within 1.5 eV of the Fermi level it is lowest (0.28) at the lower end of that range."]}, "run_times": {"this_property": ["Our DFT code, r²SCAN single point with density of states, 2 runs (8 atoms, 324 k-points, 2,023-point k-mesh for the density of states): 33 to 38 s each on 16 vCPUs (AMD EPYC).", "Of these, the runs added for the analysis of the shells (methods run: r²SCAN) used 10 vCPU-minutes.", "Of these, the runs added for the analysis of the Fermi level (methods run: r²SCAN) used 8.8 vCPU-minutes.", "A calculation may also rest on runs that weren't added for it."]}}